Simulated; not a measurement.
{"formula": "SrMg2Sn2O7", "space_group": "I4/mmm", "property": "band gap", "method": {"name": "HSE06, without phonons or spin–orbit coupling, but for the values that name the coupling", "program": "dft", "known_error": "In our tests on 31 oxides and halides of Zn, Cd, Ga, In, Ge, Sn or Sb, HSE06's gap was nearly always narrower than the measured one, by 0.55 eV on average."}, "notes": ["The change that spin–orbit coupling makes to the gap is from HSE06 made self-consistent with it.", "Coordinates of k are in the reciprocal axes of the conventional cell."], "structure": {"cell": {"a": 4.111, "c": 17.106}, "sites": [["Sr", "2a", 0, 0, 0], ["Mg", "4d", 0, 0.5, 0.25], ["Sn", "4e", 0, 0, 0.3837], ["O", "2b", 0, 0, 0.5], ["O", "4e", 0, 0, 0.2637], ["O", "8g", 0, 0.5, 0.1201]], "relaxed_in": "r²SCAN", "starting_structure": "a calculated one from the Alexandria database"}, "values": {"band_gap_eV": 3.39, "gap_type": "indirect", "valence_top_at": "zone-boundary point k = (0.5, 0.5, 0)", "conduction_bottom_at": "Γ", "least_direct_gap_eV": 4.28, "least_direct_gap_at": "Γ", "band_gap_with_spin_orbit_eV": 3.39, "least_direct_gap_with_spin_orbit_eV": 4.26}, "ground_state": {"method": "r²SCAN", "program": "dft", "energy_above_hull_meV_per_atom": 68, "band_gap_eV": 2.39, "band_gap_with_spin_orbit_eV": 2.4, "magnetic_order": "none"}, "run_times": {"this_property": ["HSE06 single point with band energies, 2 runs (12 atoms): 7 s (25 k-points, bands at 2 k-points) and 9 s (64 k-points, bands at 1 k-point) on 16 vCPUs (AMD EPYC).", "HSE06+SOC single point with band energies (12 atoms, 25 k-points, bands at 2 k-points): 28 s on 16 vCPUs (AMD EPYC).", "Together these used 12 vCPU-minutes."]}}